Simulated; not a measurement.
{"formula": "HfNb3O6", "space_group": "R-3", "property": "point defect", "of": {"defect": "interstitial H"}, "method": {"name": "HSE06 supercell at one k-point, with the atoms held where r²SCAN left them after a search in PBEsol, and corrected for its size", "program": "VASP 6.6.1, with our DFT code for the band gap and the permittivities, and pydefect 0.10.1 for the correction", "known_error": "Hydrogen's levels were 0.09 eV from measured ones on average in eight semiconductors."}, "notes": ["Charges from +1 to −1 were calculated, in a supercell of 80 atoms whose images lie 10.6 Å apart. There, at one k-point, VASP relaxed twelve defect structures with PBEsol, and then, with r²SCAN, the best at each charge that the defect held. A relaxation stops, often at its first step in the second functional, once it is predicted to gain under 4 meV more in the first or 8 meV in the second, and that gain is counted. One that runs out of steps may have up to 50 meV left. The size correction (after Kumagai and Oba) uses a static permittivity of 12.9 to 13.1 by axis.", "Only a few of its possible places were calculated, so a lower one may have been missed. Only the nearest neighbours are listed, so longer bonds may be left out.", "The remaining notes are on the crystal's structure and ground state.", "The gap in r²SCAN is typically 20 to 30% too narrow, by our tests."], "caution": "Some of these results are doubtful; see the notes after them.", "structure": {"cell": {"a": 8.152, "c": 14.552}, "sites": [["Hf", "6c", 0, 0, 0.2246], ["Nb", "18f", 0.0212, 0.21, 0.4226], ["O", "18f", 0.0222, 0.204, 0.6726], ["O", "18f", 0.0818, 0.5044, 0.8305]], "relaxed_in": "r²SCAN", "starting_structure": "a guess, made by putting other elements into another crystal's structure, and relaxing or resizing it with learned potentials"}, "values": {"host_band_gap_eV": 2.0, "stable_charges": null, "transition_levels": [{"charges": "+1/-1", "above_valence_band_eV": null, "below_conduction_band_eV": null}]}, "ground_state": {"method": "r²SCAN", "program": "our DFT code", "energy_above_hull_meV_per_atom": 0, "magnetic_order": "none"}, "notes_on_the_results": {"notes": ["VASP then ran HSE06 on two of the defect's structures and on the perfect cell, with the atoms held. Those are the states that were stable in r²SCAN or might become so, and the hybrid hasn't tested any other charge. The valence-band top is the perfect cell's highest level, moved by r²SCAN's step from its k-point to the true top, and the gap of 2.0 eV is HSE06's by our DFT code. These values leave out spin–orbit coupling, which hardly changes the ground state's gap.", "As the Fermi level rises through the gap, the defect's charge seems to go from +1 to −1. (+1/−1) isn't settled: at a charge of 0, its electron might trap itself in so polar a crystal, and no distortion that would trap it was calculated. Whatever that state's energy, the charges +1 and −1 cross 1.67 eV above the valence-band top and 0.34 eV below the conduction-band bottom, so the donor level is at least that deep. The charge of −1 may not be stable at all, since the state at a charge of 0 may lie lower.", "Counting from the valence-band top, the study from r²SCAN's energies, in the same gap, has (+1/−1) unsettled at 1.47 eV. Not all of that study's levels are settled.", "At a charge of +1, it has 6 Nb at 2.02 Å. At a charge of −1, it has 6 Nb at 1.98 Å."]}, "run_times": {"this_property": ["Our DFT code, r²SCAN single point (20 atoms, 50 k-points): 10 s on 4 vCPUs (Intel Xeon).", "Our DFT code, HSE06 single point with band energies (20 atoms, 4×4×4 k-mesh, bands at 1 k-point): 80 s on 16 vCPUs (Intel Xeon).", "Our DFT code, r²SCAN single point with band energies (20 atoms, 81 k-points, bands at 4 k-points): 19 s on 4 vCPUs (Intel Xeon).", "Our DFT code, r²SCAN DFPT Γ-point phonons, permittivity and Born charges with their ground state (20 atoms, 80 k-points, 6×6×6 k-mesh for the field's response in a reduced basis): 13 min on 16 vCPUs (Intel Xeon).", "pydefect, finite-size charge corrections, 15 runs: 2 to 3 s each on 4 vCPUs (Intel Xeon), summing to 34 s.", "Its runs, timed or not, include those on the perfect crystal, and the semilocal search for the defect's structures."]}}